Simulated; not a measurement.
{"formula": "C10H18N2NiO8", "space_group": "P2_1/c", "property": "orbital make-up of the electronic states", "method": {"name": "r²SCAN+rVV10, with Löwdin's projections of the states", "program": "our DFT code", "known_error": "In our tests on 61 crystals, our DFT code and VASP agreed within 0.05 eV on a centre and 1 point on a share nine times in ten, but another choice of orbitals often changes a share by 10 to 60% of itself, and typically moves a centre by 0.1 eV, or by 0.3 for an early metal's d and 0.7 for a metal's p."}, "notes": ["Our DFT code projects the states on free atoms' orbitals, made orthogonal by Löwdin's method, and our own script averages over energy, so counts and shares are approximate.", "A shell's centre is the mean energy of the middle 80% of its filled states, over all its element's atoms, and its marks are the means around their 10% and 90% points. Its count includes its share of the bonds, so a formally empty shell has one too.", "What a shell has below the lowest energy that is counted, as in the 2s bands of N, O and F, is left out, so its count can be short.", "Energies are from the valence-band top, and states are counted down to −12 eV. A shell may have gaps between its marks, so its centre is a mean and needn't be a level. Weight in a distant band can pull a mark far out, and the centre too.", "The shares of the highest filled and the lowest empty state are means over any states that are degenerate with them. Those within 0.3 eV can differ, since a flatter band nearby can outweigh that state.", "The rest of the states lies in shells that aren't named, such as most elements' outer s, or in no orbital, as between the atoms. Most metals' empty p shells aren't projected on, so their neighbours' counts and shares take in part of that weight.", "The remaining notes are on the crystal's structure and ground state.", "Without a U, the gap in r²SCAN+rVV10 of a compound with moments on an open d shell can be several times too narrow.", "r²SCAN+rVV10 can choose the wrong magnetic order, or give one to a crystal that really has none."], "caution": "The crystal's structure or ground state is in some doubt; see the notes after the results.", "values": {"filled_shells": {"N 2p": {"electrons_per_atom": 2.9, "centre_eV": -5.45, "lower_mark_eV": -8.7, "upper_mark_eV": -1.6}, "H 1s": {"electrons_per_atom": 0.6, "centre_eV": -6.55, "lower_mark_eV": -9.8, "upper_mark_eV": -3.5}, "Ni 3d": {"electrons_per_atom": 8.2, "centre_eV": -1.67, "lower_mark_eV": -4.7, "upper_mark_eV": -0.6}, "C 2p": {"electrons_per_atom": 2.6, "centre_eV": -6.39, "lower_mark_eV": -9.5, "upper_mark_eV": -3.5}, "O 2p": {"electrons_per_atom": 4.8, "centre_eV": -4.88, "lower_mark_eV": -8.6, "upper_mark_eV": -1.5}}, "shares_within_0.3_eV_of_the_valence_band_top_percent": {"O 2p": 61, "C 2p": 18, "Ni 3d": 16, "H 1s": 1, "the rest": 3}, "shares_within_0.3_eV_of_the_conduction_band_bottom_percent": {"Ni 3d": 55, "C 2p": 24, "O 2p": 16, "H 1s": 1, "the rest": 4}, "shares_of_the_highest_filled_state_percent": {"O 2p": 63, "C 2p": 17, "Ni 3d": 16, "H 1s": 1, "the rest": 3}, "shares_of_the_lowest_empty_state_percent": {"Ni 3d": 61, "C 2p": 20, "O 2p": 15, "H 1s": 1, "the rest": 4}, "other_spins_edge_below_the_valence_band_top_eV": 0.32, "other_spins_edge_above_the_conduction_band_bottom_eV": 0.3, "top_and_bottom_have_opposite_spins": true}, "structure": {"cell": {"a": 8.247, "b": 11.813, "c": 7.829, "beta": 114.63}, "sites": [["N", "4e", 0.4239, 0.2153, 0.0297], ["H", "4e", 0.1234, 0.6583, 0.7444], ["H", "4e", 0.1155, 0.7037, 0.5513], ["H", "4e", 0.1566, 0.2389, -0.0543], ["H", "4e", 0.3227, 0.1254, 0.4204], ["H", "4e", 0.3119, 0.6835, 0.2869], ["H", "4e", 0.3751, 0.6269, 0.5147], ["H", "4e", 0.4531, 0.562, 0.3585], ["H", "4e", 0.5265, 0.1234, 0.6309], ["H", "4e", 0.4713, 0.6613, 0.0862], ["Ni", "2a", 0, 0, 0], ["C", "4e", 0.0063, 0.0344, 0.3805], ["C", "4e", 0.0327, 0.5788, 0.9657], ["C", "4e", 0.2631, 0.1755, -0.0018], ["C", "4e", 0.4199, 0.6423, 0.4037], ["C", "4e", 0.451, 0.1664, 0.4974], ["O", "4e", 0.0152, 0.0789, 0.2397], ["O", "4e", 0.0735, 0.6739, 0.9246], ["O", "4e", 0.1476, 0.637, 0.6346], ["O", "4e", 0.2344, 0.075, 0.0248]], "relaxed_in": "r²SCAN+rVV10", "starting_structure": "a measured one from the Crystallography Open Database"}, "ground_state": {"method": "r²SCAN+rVV10", "program": "our DFT code", "energy_above_hull_meV_per_atom": 180, "magnetic_order": "ferromagnetic", "kind_of_order_is_decided_in_this_method": false}, "notes_on_the_results": {"notes": ["The remaining notes are on the crystal's structure and ground state.", "The crystal's relaxation moved far from the starting structure.", "Its volume ends 5% smaller than in the measured structure from which it began. The calculation leaves out thermal and zero-point expansion.", "The magnetic order is undecided, since the lowest states are too close to rank with confidence. The spins lie 7.1 Å or more apart and hardly couple, so they would be paramagnetic at all but the lowest temperatures.", "The gap depends on the order: in r²SCAN+rVV10 and on the same k-points, another state, with opposed spins and no net moment, has a gap that is 0.12 eV wider."]}, "run_times": {"this_property": ["Our DFT code, r²SCAN+rVV10 single point with density of states (78 atoms, 48 k-points, 320-point k-mesh for the density of states, spin-polarised): 7.7 min on 16 vCPUs (AMD EPYC)."]}}